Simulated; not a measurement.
{"material": "amorphous SiO₂/largely crystalline HfO₂ with an oxide layer of 75% Nb and 25% Te", "family": "dipole layers between amorphous silica and largely crystalline hafnia", "design": {"dopant": "Te", "codopant": "Nb", "share": 75}, "added_cations_1e14_per_cm2": {"Nb": 5.44, "Te": 1.81}, "method": "Learned potentials made this structure. NEP89 quenched the two films, and PET-MAD relaxed them, and then, with every mass set to 25 u, melted the middle of the stack at 5000 K, held it at 3200 K for 4.5 ps, cooled it to 1400 K in 9 ps and then to 100 K, and relaxed it. r²SCAN at 500 eV (PAW, Γ point, dipole correction) then relaxed it for up to 12 steps, towards 0.12 eV/Å. Atoms tagged 0 stayed where the potentials put them, and those tagged 2 moved as one body. The undoped stacks' and crystalline oxides' values were calculated beforehand in the DFT code, with the same PAW files. A threshold shift is the vacuum step of a blank, which is the same stack with a layer of HfO₂, less this stack's.", "check_against_measurements": "This method missed its check: for six elements, differences between mean shifts were 0.32 V off, where 0.25 was allowed and predicting no change gives 0.44. That supports a large change's direction, and not its size. The other quantities are unchecked. No measured shift was compared for Nb. No measured shift was compared for Te.", "limits": "There is no silicon channel, gate metal or fixed charge, and the layer was put at the interface by hand. The potentials have no explicit long-range electrostatics. PET-MAD's energies favour large dipoles more than r²SCAN's do, so it probably exaggerates differences between layers. The slab's free faces can set its gap. The melt's height is fixed by an assumed volume for each oxide, which the added thickness mostly repeats.", "note": "This is one small glass. Its step scatters from glass to glass by 0.6 to 1.2 V, depending on the layer, so only the mean of many is a prediction. A state's shares are as the DFT code divides it among the atoms, and another division would give other shares.", "zero_of_the_shifts": "The blank only adds HfO₂ to HfO₂, which should shift nothing, yet its vacuum step lies 0.26 ± 0.05 V from that of the stack with no layer, for an unknown cause. So the zero of these shifts is unsure by about that much, and those from the blank were mostly more negative than the measured ones.", "threshold_shift_of_all_cells_V": {"mean": -0.487, "standard_error": 0.064, "cells": 126, "mean_from_the_stack_with_no_layer": -0.21}, "r2SCAN": {"vacuum_step_hafnia_less_silica_eV": -0.88, "slab_gap_eV": 2.605, "highest_filled_state_shares": {"O": 0.95, "Si": 0.0, "Hf": 0.05, "Nb": 0.0, "Te": 0.0}, "lowest_empty_state_shares": {"O": 0.31, "Si": 0.01, "Hf": 0.02, "Nb": 0.66, "Te": 0.0}, "threshold_shift_V": -0.809, "largest_force_left_eV_per_angstrom": 0.636, "dopants": {"Nb": {"effective_coordination_number": 4.66, "oxygen_bond_angstrom": 1.932, "share_of_its_oxygens_on_Si": 0.27, "share_of_its_oxygens_on_Hf": 0.5}, "Te": {"effective_coordination_number": 3.37, "oxygen_bond_angstrom": 1.926, "share_of_its_oxygens_on_Si": 0.17, "share_of_its_oxygens_on_Hf": 0.17}}, "Si_O_Si_bridges": 43, "oxygens_on_one_Si": 10, "O_O_bonds": 0}, "structure_from_the_learned_potentials": {"cell_angstrom": [10.5, 10.5, 30.0], "elements": "O O O O O O O O O Si O O Si Si O Si Si Si O O O O O O O Si O O O O O Si O O O O O O O O O O Si Si Si O Si O O O Si O O O Si Si O O Si Si Si O Si O Si Si O O Si O Si Si O Hf O O O O O O O Hf Hf O O O Hf Hf O Hf O O O Hf Hf O Hf O O O Hf O O O O O O Hf O O O O Hf O O Hf O Hf Hf O O O O Hf O Hf O O O O O Hf O Hf Hf O Hf Hf O Hf O Hf O O Nb Nb O Nb Te O O O O Nb Nb O O O O O Te O O O O O Nb O O O O", "tags": "100100010010101110101101110110001101111000110010000000101110111110110000222121121221112121122211111112121211212221111122122112111222221221222122111111111111111111111111111", "positions_angstrom": [[4.831, 3.634, 10.56], [7.977, 2.748, 6.982], [0.426, 9.484, 7.564], [1.316, 9.957, 14.616], [2.584, 2.646, 5.854], [4.185, 0.449, 6.315], [9.515, 9.741, 5.377], [1.731, 5.771, 10.159], [2.039, 4.202, 7.88], [7.746, 1.691, 8.177], [0.886, 2.37, 13.764], [6.371, 1.012, 7.72], [2.382, 0.923, 9.605], [0.568, 9.525, 5.938], [6.761, 3.678, 13.961], [5.287, 4.989, 9.808], [1.255, 6.082, 11.724], [9.56, 9.828, 8.352], [6.355, 0.089, 10.404], [1.297, 8.131, 5.44], [8.58, 6.228, 10.134], [3.648, 10.455, 9.943], [8.597, 4.931, 5.74], [0.064, 9.525, 12.373], [7.556, 2.229, 9.699], [3.724, 2.836, 11.42], [0.085, 3.268, 6.352], [10.341, 6.938, 11.781], [5.701, 5.969, 11.045], [8.351, 9.051, 7.596], [9.152, 0.88, 8.182], [5.559, 10.349, 6.973], [2.46, 6.85, 12.556], [0.808, 4.792, 12.66], [2.138, 6.81, 7.616], [2.639, 2.331, 10.346], [9.635, 9.244, 9.853], [6.956, 1.823, 12.355], [8.943, 6.442, 16.954], [9.245, 4.48, 8.324], [2.243, 1.184, 8.007], [7.773, 6.522, 7.691], [8.746, 6.635, 11.655], [10.373, 9.49, 13.972], [9.147, 3.828, 6.816], [1.614, 5.299, 5.557], [3.699, 7.034, 13.625], [8.038, 7.598, 5.355], [1.598, 0.23, 5.604], [6.657, 4.666, 8.951], [1.607, 3.85, 6.362], [4.051, 5.562, 8.874], [10.165, 6.702, 6.72], [6.602, 9.758, 5.834], [7.414, 1.195, 10.952], [1.216, 6.734, 6.281], [3.016, 3.71, 12.565], [4.98, 7.793, 12.959], [5.104, 9.75, 9.768], [2.69, 1.112, 6.437], [5.891, 7.457, 11.653], [3.243, 7.766, 15.038], [10.197, 10.258, 10.996], [1.007, 0.396, 10.287], [1.729, 3.747, 13.56], [8.066, 5.465, 8.872], [8.295, 5.359, 12.553], [8.952, 0.747, 11.271], [8.619, 6.443, 6.318], [5.19, 9.317, 8.205], [2.451, 5.576, 8.628], [8.099, 9.102, 5.984], [5.607, 3.922, 22.828], [4.138, 7.422, 24.215], [2.842, 2.175, 24.59], [1.711, 5.874, 20.913], [5.284, 9.172, 24.641], [4.419, 2.69, 17.652], [9.474, 0.251, 14.496], [8.137, 3.923, 22.638], [10.001, 0.089, 17.01], [6.724, 5.672, 23.119], [1.473, 2.175, 23.116], [6.96, 5.68, 21.041], [4.396, 5.601, 13.976], [1.528, 5.572, 17.316], [1.474, 9.174, 23.113], [0.677, 5.434, 19.298], [0.035, 2.172, 24.642], [3.017, 0.51, 20.593], [7.512, 7.698, 11.965], [2.843, 9.176, 24.588], [2.841, 5.678, 24.589], [4.137, 0.422, 24.218], [8.082, 4.099, 20.509], [0.824, 2.628, 17.103], [0.749, 2.21, 19.217], [4.162, 5.31, 16.633], [9.072, 2.416, 15.601], [9.811, 0.803, 19.595], [5.365, 8.936, 18.807], [2.887, 7.424, 22.631], [1.874, 0.443, 18.884], [5.282, 5.671, 24.641], [1.633, 1.974, 21.002], [8.092, 5.675, 24.595], [7.379, 2.119, 20.883], [2.638, 3.724, 16.993], [0.357, 3.924, 22.829], [3.82, 7.314, 18.767], [0.358, 7.424, 22.828], [0.036, 9.174, 24.641], [9.388, 7.423, 24.221], [4.442, 9.444, 17.038], [6.969, 9.118, 21.06], [2.685, 7.172, 17.141], [2.027, 3.833, 18.972], [0.369, 9.559, 18.627], [4.136, 3.921, 24.219], [8.137, 0.423, 22.636], [1.591, 9.274, 20.933], [8.094, 2.175, 24.596], [8.139, 7.422, 22.637], [0.576, 1.355, 15.476], [9.901, 3.651, 19.606], [6.725, 2.174, 23.121], [6.414, 0.187, 19.108], [6.855, 0.836, 14.867], [4.129, 9.25, 20.375], [2.887, 0.424, 22.632], [5.609, 0.424, 22.829], [9.39, 0.422, 24.22], [0.359, 0.423, 22.825], [1.472, 5.675, 23.115], [2.676, 7.658, 20.481], [5.284, 2.172, 24.645], [6.725, 9.173, 23.118], [8.064, 0.231, 20.446], [5.611, 7.422, 22.828], [9.387, 3.923, 24.222], [8.093, 9.176, 24.594], [7.954, 7.404, 20.373], [2.885, 3.924, 22.634], [0.034, 5.674, 24.643], [5.444, 4.846, 15.345], [5.537, 1.739, 13.818], [4.532, 1.735, 20.15], [5.757, 2.186, 18.798], [8.563, 3.702, 13.415], [4.422, 0.172, 14.431], [6.677, 3.775, 19.102], [2.564, 1.133, 16.089], [9.623, 8.117, 14.47], [8.213, 7.441, 15.658], [8.145, 0.532, 16.2], [9.151, 4.876, 14.91], [1.194, 7.52, 18.967], [4.419, 1.641, 12.263], [7.704, 9.119, 16.377], [2.119, 4.166, 15.065], [8.806, 4.105, 16.66], [9.305, 5.944, 19.967], [4.735, 3.022, 14.97], [1.794, 8.937, 16.996], [7.39, 1.615, 17.45], [6.698, 6.494, 15.144], [3.207, 9.962, 15.673], [5.212, 8.358, 10.524], [6.955, 4.257, 16.523], [9.205, 8.908, 19.66], [6.715, 7.569, 18.837]]}, "structure_after_r2SCAN": {"cell_angstrom": [10.5, 10.5, 30.0], "elements": "O O O O O O O O O Si O O Si Si O Si Si Si O O O O O O O Si O O O O O Si O O O O O O O O O O Si Si Si O Si O O O Si O O O Si Si O O Si Si Si O Si O Si Si O O Si O Si Si O Hf O O O O O O O Hf Hf O O O Hf Hf O Hf O O O Hf Hf O Hf O O O Hf O O O O O O Hf O O O O Hf O O Hf O Hf Hf O O O O Hf O Hf O O O O O Hf O Hf Hf O Hf Hf O Hf O Hf O O Nb Nb O Nb Te O O O O Nb Nb O O O O O Te O O O O O Nb O O O O", "tags": "100100010010101110101101110110001101111000110010000000101110111110110000222121121221112121122211111112121211212221111122122112111222221221222122111111111111111111111111111", "positions_angstrom": [[4.864, 3.617, 10.495], [7.977, 2.748, 6.982], [0.426, 9.484, 7.564], [1.379, 9.913, 14.529], [2.584, 2.646, 5.854], [4.185, 0.449, 6.315], [9.515, 9.741, 5.377], [1.724, 5.762, 10.126], [2.039, 4.202, 7.88], [7.746, 1.691, 8.177], [0.963, 2.322, 13.628], [6.371, 1.012, 7.72], [2.428, 0.913, 9.597], [0.568, 9.525, 5.938], [6.777, 3.668, 13.74], [5.293, 4.997, 9.793], [1.273, 6.08, 11.684], [9.56, 9.828, 8.352], [6.461, 0.008, 10.36], [1.297, 8.131, 5.44], [8.613, 6.239, 10.108], [3.73, 10.505, 9.943], [8.597, 4.931, 5.74], [0.058, 9.493, 12.352], [7.549, 2.207, 9.718], [3.754, 2.849, 11.36], [0.085, 3.268, 6.352], [10.389, 6.969, 11.722], [5.731, 5.966, 11.028], [8.351, 9.051, 7.596], [9.152, 0.88, 8.182], [5.559, 10.349, 6.973], [2.502, 6.824, 12.496], [0.792, 4.784, 12.586], [2.138, 6.81, 7.616], [2.647, 2.33, 10.318], [9.649, 9.238, 9.847], [7.02, 1.55, 12.429], [9.174, 6.534, 16.973], [9.245, 4.48, 8.324], [2.243, 1.184, 8.007], [7.773, 6.522, 7.691], [8.791, 6.688, 11.616], [10.437, 9.375, 13.952], [9.147, 3.828, 6.816], [1.614, 5.299, 5.557], [3.778, 6.982, 13.522], [8.038, 7.598, 5.355], [1.598, 0.23, 5.604], [6.657, 4.666, 8.951], [1.607, 3.85, 6.362], [4.051, 5.562, 8.874], [10.165, 6.702, 6.72], [6.602, 9.758, 5.834], [7.48, 1.13, 10.952], [1.216, 6.734, 6.281], [3.026, 3.776, 12.435], [5.037, 7.808, 12.911], [5.151, 9.745, 9.763], [2.69, 1.112, 6.437], [5.938, 7.463, 11.608], [3.342, 7.722, 14.929], [10.252, 10.242, 10.977], [1.091, 0.316, 10.284], [1.752, 3.73, 13.435], [8.066, 5.465, 8.872], [8.332, 5.458, 12.562], [9.053, 0.788, 11.216], [8.619, 6.443, 6.318], [5.19, 9.317, 8.205], [2.451, 5.576, 8.628], [8.099, 9.102, 5.984], [5.906, 3.905, 22.536], [4.436, 7.406, 23.923], [3.14, 2.159, 24.298], [2.011, 5.824, 20.644], [5.582, 9.156, 24.349], [4.684, 2.638, 17.458], [9.462, 0.07, 14.532], [8.435, 3.907, 22.346], [10.186, 0.059, 16.966], [7.022, 5.656, 22.827], [1.771, 2.159, 22.823], [7.21, 5.683, 20.774], [4.49, 5.558, 13.83], [1.664, 5.5, 17.115], [1.773, 9.158, 22.821], [0.912, 5.363, 19.069], [0.334, 2.156, 24.35], [3.327, 0.479, 20.304], [7.552, 7.751, 11.897], [3.141, 9.16, 24.296], [3.139, 5.662, 24.297], [4.436, 0.406, 23.926], [8.342, 4.106, 20.259], [0.942, 2.587, 16.904], [1.01, 2.16, 18.995], [4.256, 5.255, 16.473], [9.206, 2.27, 15.43], [10.201, 0.701, 19.566], [5.669, 8.928, 18.576], [3.186, 7.408, 22.339], [2.183, 0.447, 18.617], [5.58, 5.655, 24.349], [1.993, 1.971, 20.73], [8.39, 5.658, 24.302], [7.635, 2.084, 20.551], [2.839, 3.63, 16.737], [0.656, 3.908, 22.537], [4.083, 7.31, 18.477], [0.657, 7.408, 22.536], [0.334, 9.157, 24.349], [9.686, 7.407, 23.929], [4.638, 9.538, 16.879], [7.187, 9.145, 20.705], [2.849, 7.053, 16.937], [2.291, 3.759, 18.714], [0.681, 9.498, 18.503], [4.434, 3.905, 23.927], [8.436, 0.407, 22.344], [1.88, 9.241, 20.611], [8.392, 2.159, 24.304], [8.437, 7.406, 22.344], [0.661, 1.3, 15.328], [10.148, 3.594, 19.377], [7.023, 2.158, 22.829], [6.931, 0.154, 18.434], [6.881, 0.954, 15.184], [4.432, 9.203, 20.13], [3.185, 0.408, 22.34], [5.908, 0.408, 22.536], [9.688, 0.406, 23.927], [0.657, 0.407, 22.532], [1.771, 5.659, 22.823], [2.977, 7.598, 20.2], [5.582, 2.156, 24.353], [7.024, 9.157, 22.826], [8.366, 0.224, 20.148], [5.91, 7.406, 22.535], [9.686, 3.907, 23.93], [8.391, 9.16, 24.301], [8.209, 7.379, 20.095], [3.183, 3.908, 22.342], [0.333, 5.658, 24.351], [5.588, 4.815, 15.188], [5.568, 1.636, 13.793], [4.975, 1.516, 19.86], [6.094, 2.215, 18.519], [8.615, 3.772, 13.34], [4.579, 0.06, 14.274], [6.861, 3.861, 18.913], [2.71, 1.149, 15.899], [9.825, 7.943, 14.416], [8.404, 7.286, 15.609], [8.27, 0.401, 16.239], [9.134, 4.752, 14.904], [1.461, 7.446, 18.744], [4.461, 1.7, 12.234], [7.863, 9.008, 16.223], [2.178, 4.173, 14.907], [8.8, 3.693, 16.655], [9.566, 5.896, 19.802], [4.745, 2.965, 14.838], [2.021, 8.912, 16.842], [8.036, 1.973, 17.49], [6.789, 6.369, 15.143], [3.32, 9.933, 15.604], [5.211, 8.337, 10.488], [6.972, 3.972, 16.326], [9.452, 8.862, 19.392], [6.938, 7.501, 18.58]]}, "run_times": ["melt and quench of 2 cells with the learned potential PET-MAD, 64 runs (171 atoms): 3,088 to 7,959 s each on 4 vCPUs (AMD EPYC, Intel Xeon).", "r²SCAN relaxation, 128 runs (171 atoms): 127 to 1,144 s each on 16 vCPUs (AMD EPYC, Intel Xeon).", "HSE06 single point, 4 runs (171 atoms): 452 to 833 s each on 16 vCPUs (AMD EPYC, Intel Xeon)."]}